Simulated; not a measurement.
{"formula": "Y3NTe3", "space_group": "P2_1/c", "property": "infrared spectrum", "method": {"name": "r²SCAN+rVV10, from the harmonic vibrations at Γ and the Born charges, with the response to a field in r²SCAN", "program": "dft", "known_error": "In our tests of r²SCAN on 200 measured infrared and Raman lines of 41 crystals, half of the frequencies were within 1.6% and nine in ten within 7%, soft ones worst, but no intensity was compared with a measurement."}, "notes": ["By symmetry, the optical modes are 21Ag + 21Bg, seen in Raman spectra alone; and 20Au + 19Bu, seen in infrared spectra alone.", "Only a few kinds of bond are examined in naming a mode's motion, so it may also stretch others.", "The lines are at their harmonic, transverse frequencies. Stability away from Γ wasn't calculated. Intensities are areas, averaged over directions and for a mole of the formula as it's written. A relative one has the largest as 100, and is null where symmetry forbids the line. Brackets give the direction of the field that is absorbed. Only the main shares of the kinetic energy are given.", "The values leave out spin–orbit coupling.", "The remaining notes are on the crystal's structure and ground state.", "The gap in r²SCAN+rVV10 is typically 20 to 30% too narrow, by our tests.", "With spin–orbit coupling a gap in r²SCAN+rVV10 is usually too narrow, so it needn't be nearer the real one than the gap without."], "caution": "Some of these results are doubtful; see the notes after them.", "structure": {"cell": {"a": 8.086, "b": 11.914, "c": 8.629, "beta": 108.86}, "sites": [["Y", "4e", 0.1028, 0.0236, 0.3622], ["Y", "4e", 0.2668, 0.7095, 0.1547], ["Y", "4e", 0.3391, 0.0882, 0.7952], ["N", "4e", 0.1734, 0.5349, 0.1238], ["Te", "4e", 0.0083, 0.234, 0.6871], ["Te", "4e", 0.2757, 0.5202, 0.5862], ["Te", "4e", 0.4536, 0.1916, 0.517]], "relaxed_in": "r²SCAN+rVV10", "starting_structure": "a calculated one from the Materials Project"}, "values": {"infrared_active_lines": 39, "strongest_line_cm-1": 529, "its_intensity_km_per_mol": 1456, "total_intensity_km_per_mol": 5789, "highest_polar_longitudinal_frequency_cm-1": 578, "lines": [{"frequency_cm-1": 38, "symmetry": "Ag", "relative_intensity": null, "raman_active": true, "kinetic_energy": "Te 62%, Y 38%"}, {"frequency_cm-1": 39, "symmetry": "Ag", "relative_intensity": null, "raman_active": true, "kinetic_energy": "Te 71%, Y 29%"}, {"frequency_cm-1": 45, "symmetry": "Au (∥ b)", "relative_intensity": 0, "raman_active": false, "kinetic_energy": "Te 65%, Y 34%"}, {"frequency_cm-1": 49, "symmetry": "Bg", "relative_intensity": null, "raman_active": true, "kinetic_energy": "Te 75%, Y 25%"}, {"frequency_cm-1": 56, "symmetry": "Bu (⊥ b)", "relative_intensity": 0, "raman_active": false, "kinetic_energy": "Te 85%"}, {"frequency_cm-1": 61, "symmetry": "Bu (⊥ b)", "relative_intensity": 0, "raman_active": false, "kinetic_energy": "Te 77%, Y 22%"}, {"frequency_cm-1": 62, "symmetry": "Au (∥ b)", "relative_intensity": 0, "raman_active": false, "kinetic_energy": "Te 49%, Y 49%"}, {"frequency_cm-1": 64, "symmetry": "Ag", "relative_intensity": null, "raman_active": true, "kinetic_energy": "Te 88%"}, {"frequency_cm-1": 66, "symmetry": "Bg", "relative_intensity": null, "raman_active": true, "kinetic_energy": "Te 69%, Y 31%"}, {"frequency_cm-1": 66, "symmetry": "Au (∥ b)", "relative_intensity": 0, "raman_active": false, "kinetic_energy": "Te 57%, Y 41%"}, {"frequency_cm-1": 68, "symmetry": "Bg", "relative_intensity": null, "raman_active": true, "kinetic_energy": "Te 64%, Y 35%"}, {"frequency_cm-1": 75, "symmetry": "Bu (⊥ b)", "relative_intensity": 0, "raman_active": false, "kinetic_energy": "Te 88%"}, {"frequency_cm-1": 75, "symmetry": "Au (∥ b)", "relative_intensity": 3, "raman_active": false, "kinetic_energy": "Te 78%, Y 22%"}, {"frequency_cm-1": 75, "symmetry": "Ag", "relative_intensity": null, "raman_active": true, "kinetic_energy": "Te 95%"}, {"frequency_cm-1": 76, "symmetry": "Ag", "relative_intensity": null, "raman_active": true, "kinetic_energy": "Te 67%, Y 32%"}, {"frequency_cm-1": 79, "symmetry": "Bg", "relative_intensity": null, "raman_active": true, "kinetic_energy": "Te 57%, Y 42%"}, {"frequency_cm-1": 79, "symmetry": "Au (∥ b)", "relative_intensity": 0, "raman_active": false, "kinetic_energy": "Te 84%, Y 16%"}, {"frequency_cm-1": 81, "symmetry": "Bg", "relative_intensity": null, "raman_active": true, "kinetic_energy": "Te 94%"}, {"frequency_cm-1": 81, "symmetry": "Ag", "relative_intensity": null, "raman_active": true, "kinetic_energy": "Te 59%, Y 41%"}, {"frequency_cm-1": 86, "symmetry": "Au (∥ b)", "relative_intensity": 0, "raman_active": false, "kinetic_energy": "Te 78%, Y 21%"}, {"frequency_cm-1": 90, "symmetry": "Bu (⊥ b)", "relative_intensity": 1, "raman_active": false, "kinetic_energy": "Te 67%, Y 32%"}, {"frequency_cm-1": 91, "symmetry": "Bg", "relative_intensity": null, "raman_active": true, "kinetic_energy": "Te 87%"}, {"frequency_cm-1": 95, "symmetry": "Bu (⊥ b)", "relative_intensity": 15, "raman_active": false, "kinetic_energy": "Y 56%, Te 42%", "motion": "stretches Y–Te"}, {"frequency_cm-1": 98, "symmetry": "Au (∥ b)", "relative_intensity": 2, "raman_active": false, "kinetic_energy": "Y 52%, Te 45%"}, {"frequency_cm-1": 98, "symmetry": "Ag", "relative_intensity": null, "raman_active": true, "kinetic_energy": "Te 67%, Y 31%"}, {"frequency_cm-1": 102, "symmetry": "Bu (⊥ b)", "relative_intensity": 0, "raman_active": false, "kinetic_energy": "Te 75%, Y 24%"}, {"frequency_cm-1": 102, "symmetry": "Ag", "relative_intensity": null, "raman_active": true, "kinetic_energy": "Te 81%, Y 19%"}, {"frequency_cm-1": 103, "symmetry": "Bg", "relative_intensity": null, "raman_active": true, "kinetic_energy": "Te 73%, Y 27%"}, {"frequency_cm-1": 111, "symmetry": "Au (∥ b)", "relative_intensity": 1, "raman_active": false, "kinetic_energy": "Te 83%, Y 17%"}, {"frequency_cm-1": 112, "symmetry": "Bu (⊥ b)", "relative_intensity": 0, "raman_active": false, "kinetic_energy": "Y 64%, Te 34%", "motion": "stretches Y–Te"}, {"frequency_cm-1": 113, "symmetry": "Bg", "relative_intensity": null, "raman_active": true, "kinetic_energy": "Te 69%, Y 31%", "motion": "stretches Y–Te"}, {"frequency_cm-1": 115, "symmetry": "Bu (⊥ b)", "relative_intensity": 0, "raman_active": false, "kinetic_energy": "Te 63%, Y 35%"}, {"frequency_cm-1": 118, "symmetry": "Ag", "relative_intensity": null, "raman_active": true, "kinetic_energy": "Te 51%, Y 48%"}, {"frequency_cm-1": 121, "symmetry": "Bg", "relative_intensity": null, "raman_active": true, "kinetic_energy": "Te 66%, Y 33%"}, {"frequency_cm-1": 125, "symmetry": "Bg", "relative_intensity": null, "raman_active": true, "kinetic_energy": "Te 55%, Y 44%", "motion": "stretches Y–Te"}, {"frequency_cm-1": 126, "symmetry": "Au (∥ b)", "relative_intensity": 0, "raman_active": false, "kinetic_energy": "Y 60%, Te 38%", "motion": "stretches Y–Te"}, {"frequency_cm-1": 127, "symmetry": "Bu (⊥ b)", "relative_intensity": 2, "raman_active": false, "kinetic_energy": "Te 50%, Y 49%", "motion": "stretches Y–Te"}, {"frequency_cm-1": 127, "symmetry": "Ag", "relative_intensity": null, "raman_active": true, "kinetic_energy": "Y 57%, Te 42%", "motion": "stretches Y–Te"}, {"frequency_cm-1": 129, "symmetry": "Au (∥ b)", "relative_intensity": 6, "raman_active": false, "kinetic_energy": "Y 54%, Te 46%", "motion": "stretches Y–Te"}, {"frequency_cm-1": 131, "symmetry": "Bu (⊥ b)", "relative_intensity": 0, "raman_active": false, "kinetic_energy": "Te 67%, Y 33%", "motion": "stretches Y–Te"}, {"frequency_cm-1": 133, "symmetry": "Au (∥ b)", "relative_intensity": 0, "raman_active": false, "kinetic_energy": "Te 87%", "motion": "stretches Y–Te"}, {"frequency_cm-1": 135, "symmetry": "Bg", "relative_intensity": null, "raman_active": true, "kinetic_energy": "Te 50%, Y 49%"}, {"frequency_cm-1": 135, "symmetry": "Ag", "relative_intensity": null, "raman_active": true, "kinetic_energy": "Te 76%, Y 24%", "motion": "stretches Y–Te"}, {"frequency_cm-1": 139, "symmetry": "Bu (⊥ b)", "relative_intensity": 15, "raman_active": false, "kinetic_energy": "Y 54%, Te 45%", "motion": "stretches Y–Te"}, {"frequency_cm-1": 140, "symmetry": "Bg", "relative_intensity": null, "raman_active": true, "kinetic_energy": "Te 50%, Y 50%", "motion": "stretches Y–Te"}, {"frequency_cm-1": 140, "symmetry": "Ag", "relative_intensity": null, "raman_active": true, "kinetic_energy": "Y 60%, Te 40%", "motion": "stretches Y–Te"}, {"frequency_cm-1": 143, "symmetry": "Au (∥ b)", "relative_intensity": 4, "raman_active": false, "kinetic_energy": "Y 56%, Te 42%", "motion": "stretches Y–Te"}, {"frequency_cm-1": 149, "symmetry": "Bu (⊥ b)", "relative_intensity": 2, "raman_active": false, "kinetic_energy": "Y 68%, Te 32%", "motion": "bends Y₆N₂ groups"}, {"frequency_cm-1": 150, "symmetry": "Ag", "relative_intensity": null, "raman_active": true, "kinetic_energy": "Y 71%, Te 29%", "motion": "bends Y₆N₂ groups"}, {"frequency_cm-1": 151, "symmetry": "Bg", "relative_intensity": null, "raman_active": true, "kinetic_energy": "Y 78%, Te 21%", "motion": "bends Y₆N₂ groups"}, {"frequency_cm-1": 154, "symmetry": "Au (∥ b)", "relative_intensity": 0, "raman_active": false, "kinetic_energy": "Y 80%, Te 19%", "motion": "bends Y₆N₂ groups"}, {"frequency_cm-1": 166, "symmetry": "Au (∥ b)", "relative_intensity": 7, "raman_active": false, "kinetic_energy": "Y 68%, Te 32%", "motion": "stretches Y–Te"}, {"frequency_cm-1": 167, "symmetry": "Ag", "relative_intensity": null, "raman_active": true, "kinetic_energy": "Y 65%, Te 35%", "motion": "stretches Y–Te"}, {"frequency_cm-1": 168, "symmetry": "Bu (⊥ b)", "relative_intensity": 17, "raman_active": false, "kinetic_energy": "Y 74%, Te 25%", "motion": "stretches Y–Te"}, {"frequency_cm-1": 169, "symmetry": "Ag", "relative_intensity": null, "raman_active": true, "kinetic_energy": "Y 95%", "motion": "bends Y₆N₂ groups"}, {"frequency_cm-1": 170, "symmetry": "Bg", "relative_intensity": null, "raman_active": true, "kinetic_energy": "Y 78%, Te 21%", "motion": "bends Y₆N₂ groups"}, {"frequency_cm-1": 171, "symmetry": "Bg", "relative_intensity": null, "raman_active": true, "kinetic_energy": "Y 76%, Te 23%", "motion": "bends Y₆N₂ groups"}, {"frequency_cm-1": 174, "symmetry": "Au (∥ b)", "relative_intensity": 1, "raman_active": false, "kinetic_energy": "Y 73%, Te 27%", "motion": "bends Y₆N₂ groups"}, {"frequency_cm-1": 174, "symmetry": "Ag", "relative_intensity": null, "raman_active": true, "kinetic_energy": "Y 77%, Te 22%", "motion": "bends Y₆N₂ groups"}, {"frequency_cm-1": 177, "symmetry": "Bu (⊥ b)", "relative_intensity": 12, "raman_active": false, "kinetic_energy": "Y 73%, Te 27%", "motion": "stretches Y–Te"}, {"frequency_cm-1": 180, "symmetry": "Au (∥ b)", "relative_intensity": 0, "raman_active": false, "kinetic_energy": "Y 91%", "motion": "bends Y₆N₂ groups"}, {"frequency_cm-1": 183, "symmetry": "Bg", "relative_intensity": null, "raman_active": true, "kinetic_energy": "Y 90%", "motion": "bends Y₆N₂ groups"}, {"frequency_cm-1": 186, "symmetry": "Ag", "relative_intensity": null, "raman_active": true, "kinetic_energy": "Y 90%", "motion": "bends Y₆N₂ groups"}, {"frequency_cm-1": 196, "symmetry": "Bg", "relative_intensity": null, "raman_active": true, "kinetic_energy": "Y 85%", "motion": "bends Y₆N₂ groups"}, {"frequency_cm-1": 201, "symmetry": "Bu (⊥ b)", "relative_intensity": 0, "raman_active": false, "kinetic_energy": "Y 94%", "motion": "bends Y₆N₂ groups"}, {"frequency_cm-1": 222, "symmetry": "Bu (⊥ b)", "relative_intensity": 1, "raman_active": false, "kinetic_energy": "Y 99%", "motion": "stretches Y–N"}, {"frequency_cm-1": 234, "symmetry": "Au (∥ b)", "relative_intensity": 0, "raman_active": false, "kinetic_energy": "Y 98%", "motion": "stretches Y–N"}, {"frequency_cm-1": 245, "symmetry": "Bg", "relative_intensity": null, "raman_active": true, "kinetic_energy": "Y 98%", "motion": "stretches Y–N symmetrically"}, {"frequency_cm-1": 247, "symmetry": "Ag", "relative_intensity": null, "raman_active": true, "kinetic_energy": "Y 99%", "motion": "stretches Y–N symmetrically"}, {"frequency_cm-1": 380, "symmetry": "Bg", "relative_intensity": null, "raman_active": true, "kinetic_energy": "N 97%", "motion": "stretches Y–N antisymmetrically"}, {"frequency_cm-1": 382, "symmetry": "Ag", "relative_intensity": null, "raman_active": true, "kinetic_energy": "N 97%", "motion": "stretches Y–N antisymmetrically"}, {"frequency_cm-1": 436, "symmetry": "Bu (⊥ b)", "relative_intensity": 79, "raman_active": false, "kinetic_energy": "N 94%", "motion": "stretches Y–N"}, {"frequency_cm-1": 439, "symmetry": "Au (∥ b)", "relative_intensity": 0, "raman_active": false, "kinetic_energy": "N 94%", "motion": "stretches Y–N"}, {"frequency_cm-1": 465, "symmetry": "Bu (⊥ b)", "relative_intensity": 89, "raman_active": false, "kinetic_energy": "N 94%", "motion": "stretches Y–N"}, {"frequency_cm-1": 469, "symmetry": "Au (∥ b)", "relative_intensity": 21, "raman_active": false, "kinetic_energy": "N 94%", "motion": "stretches Y–N"}, {"frequency_cm-1": 521, "symmetry": "Ag", "relative_intensity": null, "raman_active": true, "kinetic_energy": "N 96%", "motion": "stretches Y–N antisymmetrically"}, {"frequency_cm-1": 527, "symmetry": "Bg", "relative_intensity": null, "raman_active": true, "kinetic_energy": "N 96%", "motion": "stretches Y–N antisymmetrically"}, {"frequency_cm-1": 529, "symmetry": "Au (∥ b)", "relative_intensity": 100, "raman_active": false, "kinetic_energy": "N 96%", "motion": "stretches Y–N antisymmetrically"}, {"frequency_cm-1": 533, "symmetry": "Bg", "relative_intensity": null, "raman_active": true, "kinetic_energy": "N 97%", "motion": "stretches Y–N symmetrically"}, {"frequency_cm-1": 541, "symmetry": "Ag", "relative_intensity": null, "raman_active": true, "kinetic_energy": "N 97%", "motion": "stretches Y–N symmetrically"}, {"frequency_cm-1": 564, "symmetry": "Bu (⊥ b)", "relative_intensity": 13, "raman_active": false, "kinetic_energy": "N 95%", "motion": "stretches Y–N antisymmetrically"}]}, "ground_state": {"method": "r²SCAN+rVV10", "program": "dft", "energy_above_hull_meV_per_atom": 0, "magnetic_order": "none"}, "notes_on_the_results": {"notes": ["The second strongest line, at 465 cm⁻¹, is 89% as strong as the strongest, so a small error could make them change places.", "The Born charges, as means over directions and each element's atoms, are 3.95 for Y, −4.20 for N and −2.55 for Te. A line's dipole needn't follow from the mean Born charges, since their principal values run from 3.06 to 4.53 for Y and from −3.58 to −1.72 for Te.", "The remaining notes are on the crystal's structure and ground state.", "The ground state's band edges weren't searched for again with spin–orbit coupling, so its gap with that may be too wide."]}, "run_times": {"this_property": ["r²SCAN+rVV10 finite-difference Γ-point phonons with their ground state (28 atoms, 32 k-points): 14 min on 16 vCPUs (AMD EPYC).", "r²SCAN DFPT permittivity and Born charges with their ground state (28 atoms, 32 k-points, further k-points of its own for the field's response): 3.3 min on 16 vCPUs (AMD EPYC).", "Together these used 4.5 vCPU-hours."]}}